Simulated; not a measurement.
{"formula": "C15H16O2", "space_group": "P2_1", "property": "refractive index and optical absorption", "method": {"name": "r²SCAN+rVV10 by independent particles, moved to HSE06's gap, without excitons, local fields, phonons or spin–orbit coupling", "program": "dft", "known_error": "In our tests on three crystals of molecules or rare-gas atoms the refractive index was 6 to 9% too high, partly because their relaxed cells are denser than the measured ones."}, "notes": ["The onsets rest on HSE06's gap, which is too narrow in such crystals, and leave out excitons, which lower a real edge and so take back much of that error, or reverse it. In our two tests, that gap lay 0.3 and 0.4 eV above the measured edge of absorption.", "Coordinates of k are in the reciprocal axes of the conventional cell.", "The remaining notes are on the crystal's structure and ground state.", "In a crystal of molecules, the gap in r²SCAN+rVV10 was typically 35 to 45% narrower than by G₀W₀ in our tests."], "values": {"refractive_index_at_long_wavelengths": 1.68, "electronic_permittivity": 2.81, "refractive_index_at_589_nm": 1.69, "refractive_index_at_589_nm_by_polarisation": {"at 24° from c": 1.67, "at 38° from a": 1.7, "along b": 1.71}, "birefringence_at_long_wavelengths": 0.038, "birefringence_at_589_nm": 0.041, "abbe_number": 60, "onset_of_direct_absorption_at_1_per_μm_eV": 5.08, "onset_above_band_gap_eV": 0.23, "onset_of_direct_absorption_at_10_per_μm_eV": 6.55, "direct_absorption_at_589_nm_per_μm": 0, "efficiency_of_an_ideal_solar_cell_0.5_μm_thick_by_direct_absorption_percent": 0.0}, "structure": {"cell": {"a": 8.103, "b": 7.51, "c": 8.835, "beta": 104.47}, "sites": [["C", "2a", 0.0148, 0, 0.2839], ["C", "2a", 0.0453, 0.5598, 0.8845], ["C", "2a", 0.1019, 0.5133, 0.4712], ["C", "2a", 0.1364, 0.7372, 0.8677], ["C", "2a", 0.1358, 0.5262, 0.6462], ["C", "2a", 0.2, 0.4374, 0.9732], ["C", "2a", 0.2286, 0.6904, 0.7384], ["C", "2a", 0.2346, 0.2997, 0.8603], ["C", "2a", 0.2663, 0.5362, 0.4191], ["C", "2a", 0.2813, 0.7478, 0.0152], ["C", "2a", 0.292, 0.4026, 0.7361], ["C", "2a", 0.3543, 0.5643, 0.9951], ["C", "2a", 0.3683, 0.2926, 0.6278], ["C", "2a", 0.3792, 0.5709, 0.8255], ["C", "2a", 0.4045, 0.3974, 0.4904], ["H", "2a", 0.0086, 0.6141, 0.4161], ["H", "2a", 0.0556, 0.0666, 0.0539], ["H", "2a", 0.0424, 0.3841, 0.4343], ["H", "2a", 0.0528, 0.8525, 0.8412], ["H", "2a", 0.1783, 0.379, 0.0793], ["H", "2a", 0.2381, 0.7621, 0.1223], ["H", "2a", 0.2377, 0.5321, 0.2917], ["H", "2a", 0.2545, 0.8041, 0.6711], ["H", "2a", 0.2799, 0.1831, 0.5842], ["H", "2a", 0.3138, 0.6705, 0.4514], ["H", "2a", 0.369, 0.8562, 0.0094], ["H", "2a", 0.4172, 0.3009, 0.401], ["H", "2a", 0.4658, 0.5221, 0.0851], ["H", "2a", 0.4858, 0.2302, 0.6949], ["H", "2a", 0.4718, 0.9632, 0.4716], ["H", "2a", 0.5081, 0.6028, 0.8176], ["O", "2a", 0.1564, 0.9505, 0.3516], ["O", "2a", 0.22, 0.1395, 0.8679]], "relaxed_in": "r²SCAN+rVV10", "starting_structure": "a measured one from the Crystallography Open Database"}, "ground_state": {"method": "r²SCAN+rVV10", "program": "dft", "energy_above_hull_meV_per_atom": 179, "magnetic_order": "none"}, "notes_on_the_results": {"notes": ["Every transition is moved up by 1.32 eV, which makes the least direct gap 4.87 eV, as in HSE06. The band gap in HSE06 is 4.85 eV, and without phonons nothing is absorbed between the two.", "The transition across r²SCAN+rVV10's least direct gap, at a point near k = (0.3, 0, −0.13), is forbidden or nearly so: its Kane energy 2|p|²/m is under 0.01 eV. The first transition at that point whose mean Kane energy is 1 eV or more lies 2.87 eV higher.", "Some polarisation reaches 1 per μm at 5.04 eV, and each has done so by 5.13 eV. But they don't all reach it at once until 5.59 eV.", "Up to 12 eV, the mean ε₂, smoothed by 0.1 eV, has peaks of 0.15 at 5.7 eV, 0.78 at 6.7 eV, 2.6 at 7.9 eV and 1.3 at 9.2 eV."]}, "run_times": {"this_property": ["HSE06 single point with band energies (66 atoms, 12 k-points, bands at 8 k-points): 69 s on 16 vCPUs (Intel Xeon).", "r²SCAN+rVV10 single point with independent-particle optics (66 atoms, 36 k-points, 18-point k-mesh for the optics, 228 bands, k·p interpolation between the k-points): 71 s on 16 vCPUs (Intel Xeon).", "r²SCAN+rVV10 single point with independent-particle optics (66 atoms, 36 k-points, 1 k-point for the optics, 93 empty bands): 45 s on 16 vCPUs (Intel Xeon).", "Together these used 49 vCPU-minutes."]}}